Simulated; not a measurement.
{"formula": "CuTaO3F", "space_group": "P-1", "property": "dielectric response", "method": {"name": "r²SCAN finite displacements for the vibrations and the Born charges, by forces and Berry phases, and HSE06 perturbation theory for the electronic permittivity, at 0 K, in its magnetic order", "program": "dft", "known_error": "In our tests of this method on magnetic insulators in which HSE06 gave a value, most of them with a U, the electronic permittivity was typically 5% from the measured one (12 crystals, whose mean errors reached 10%), and the static one typically 7% (15, many measured at room temperature, whose mean errors reached 21%)."}, "notes": ["Perturbation theory here doesn't take r²SCAN with spin, so the electronic permittivity is HSE06's, on the same structure.", "The indices and the reflectance, at normal incidence, hold well below the gap and above the vibrations, and the polarisability is by Clausius and Mossotti's relation. A single permittivity is a mean over directions, and the single index and the reflectance follow from the mean electronic permittivity. The principal indices are listed lowest first, and the birefringence is their spread.", "Tensors have x along a and y in the plane of a and b, and a Born tensor is that of the atom at its site's listed position, with a row for each direction of the field. An element's sites are numbered in the structure's order.", "The listed frequencies are harmonic, at Γ and transverse, with each degenerate set given once. Stability away from Γ wasn't calculated.", "The values leave out spin–orbit coupling.", "The remaining notes are on the crystal's structure and ground state.", "r²SCAN can choose the wrong magnetic order, or give one to a crystal that really has none."], "caution": "The crystal's structure or ground state is in some doubt; see the notes after the results.", "values": {"static_permittivity": 10.3, "electronic_permittivity": 3.7, "ionic_permittivity": 6.56, "refractive_index": 1.92, "principal_refractive_indices": [1.812, 1.934, 2.017], "birefringence": 0.204, "reflectance_below_the_gap": 0.1, "electronic_polarisability_Å3_per_formula_unit": 8.47, "static_permittivity_tensor": [[12.6, 0.1, 0.07], [0.1, 10.3, 0.76], [0.07, 0.76, 7.88]], "electronic_permittivity_tensor": [[3.58, -0.2, 0.1], [-0.2, 3.52, 0.19], [0.1, 0.19, 4.0]], "born_charges_e": [{"site": "Cu", "mean": 2.18, "tensor": [[1.85, -0.35, 0.24], [-0.5, 2.11, 0.19], [0.24, 0.28, 2.59]]}, {"site": "Ta", "mean": 5.91, "tensor": [[6.38, -0.44, -0.01], [0.03, 5.71, 0.37], [0.04, 0.36, 5.65]]}, {"site": "O1", "mean": -2.1, "tensor": [[-1.25, 0.26, -0.04], [0.16, -3.32, -0.87], [-0.18, -0.99, -1.73]]}, {"site": "O2", "mean": -1.86, "tensor": [[-0.81, 0.02, -0.11], [0, -0.8, -0.22], [-0.12, 0.13, -3.98]]}, {"site": "O3", "mean": -2.7, "tensor": [[-4.88, 0.1, -0.01], [0.01, -1.38, 0.47], [-0.01, 0.43, -1.86]]}, {"site": "F", "mean": -1.43, "tensor": [[-1.28, 0.41, -0.06], [0.3, -2.33, 0.05], [0.02, -0.21, -0.68]]}], "infrared_active_frequencies_cm-1": [106, 160, 185, 216, 255, 294, 297, 321, 355, 399, 450, 511, 571, 660, 939], "permittivity_that_each_adds": [0.18, 1.0, 0.24, 0.44, 0.17, 0.21, 0.68, 0.69, 0.08, 0.66, 0.46, 0.19, 0.89, 0.44, 0.22], "other_optical_frequencies_cm-1": [97, 110, 121, 139, 152, 199, 223, 272, 287, 307, 347, 388, 405, 458, 478, 690, 736, 956], "highest_polar_longitudinal_frequency_cm-1": 1029}, "structure": {"cell": {"a": 3.791, "b": 6.617, "c": 6.583, "alpha": 66.67, "beta": 86.54, "gamma": 81.37}, "sites": [["Cu", "2i", 0.2142, 0.3578, 0.1912], ["Ta", "2i", 0.2364, 0.1621, 0.781], ["O", "2i", 0.1773, 0.3944, 0.8886], ["O", "2i", 0.225, 0.3096, 0.4882], ["O", "2i", 0.2513, 0.9169, 0.144], ["F", "2i", 0.3335, 0.8535, 0.7586]], "relaxed_in": "r²SCAN", "starting_structure": "a calculated one from the Open Quantum Materials Database"}, "ground_state": {"method": "r²SCAN", "program": "dft", "energy_above_hull_meV_per_atom": 51, "magnetic_order": "antiferromagnetic"}, "notes_on_the_results": {"notes": ["Of the 6.56 that the ions add to the mean permittivity, 1.00 comes from the vibration at 160 cm⁻¹ (kinetic energy 35% O, 33% Cu and 22% F), 0.89 from that at 571 cm⁻¹ (93% O) and 0.69 from that at 321 cm⁻¹ (69% O and 22% Cu). The lowest vibration that adds 0.1 or more is at 106 cm⁻¹ (67% Cu and 28% Ta), and adds 0.18. The polar vibrations' mean frequency, weighted by what each adds and taken over inverse squares, is 252 cm⁻¹.", "The lowest optical vibration's kinetic energy is 46% Ta, 35% Cu and 15% O, and the highest one's 94% O.", "The structure's symmetry forbids piezoelectricity.", "For comparison, the crystal was relaxed again and calculated wholly in PBEsol, with a U of 7 eV on Cu. Its volume there is 0.6% larger. Its gap on the k-mesh is then 2.28 eV. That gives a mean electronic permittivity of 4.37 and a static one of 11.3, with the lowest vibration at 88 cm⁻¹. That relaxation, and any run in PBEsol with phonons or Berry phases, count in this record's times, but not in its values.", "The remaining notes are on the crystal's structure and ground state.", "Without a U, the gap in r²SCAN of a compound with moments on an open d shell can be several times too narrow."]}, "run_times": {"this_property": ["r²SCAN finite-difference Γ-point phonons with their ground state (24 atoms, 56 k-points, spin-polarised): 23 min on 16 vCPUs (Intel Xeon).", "r²SCAN single point with Berry-phase polarisation, 37 runs (24 atoms, 120 k-points, spin-polarised): 11 s to 2.1 min each on 16 vCPUs, summing to 43 min.", "HSE06 single point (24 atoms, 20 k-points, spin-polarised): 2.1 min on 16 vCPUs (Intel Xeon).", "HSE06 DFPT permittivity and Born charges with their ground state (24 atoms, 20 k-points, further k-points of its own for the field's response, spin-polarised): 10 min on 32 vCPUs (Intel Xeon).", "PBEsol+U single point, 3 runs (24 atoms, spin-polarised): from 8 s (36 k-points) to 34 s (150 k-points) on 16 vCPUs (AMD EPYC), summing to 50 s.", "PBEsol+U single point, 2 runs (24 atoms, 20 k-points, spin-polarised, light settings): 12 to 14 s each on 4 vCPUs (AMD EPYC).", "PBEsol+U search for the lowest filling of the orbitals, 2 runs (24 atoms, 8 k-points, spin-polarised, light settings): 12 to 27 s each on 4 vCPUs (AMD EPYC).", "PBEsol+U relaxation (24 atoms, 36 k-points, spin-polarised, 7 steps): 18 s on 16 vCPUs (AMD EPYC).", "PBEsol+U single point with band energies, 3 runs (24 atoms, 150 k-points, spin-polarised): from 19 s (bands at 15 k-points) to 61 s (bands at 150 k-points) on 16 vCPUs (AMD EPYC), summing to 1.9 min.", "PBEsol+U DFPT Γ-point phonons, permittivity and Born charges with their ground state (24 atoms, 56 k-points, further k-points of its own for the field's response, spin-polarised): 7.0 min on 16 vCPUs (Intel Xeon).", "Together these used 26 vCPU-hours."]}}